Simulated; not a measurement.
{"formula": "Ti3Ru4Al", "space_group": "Pmmm", "property": "electric field gradients and quadrupole couplings", "method": {"name": "r²SCAN", "program": "dft", "known_error": "In our tests on 74 crystals, 83 quadrupole couplings of various elements lay typically 10% from the measured ones, and within 25% four times in five, though small ones can be far off."}, "notes": ["The gradients are for atoms at rest. Vzz is the tensor's principal value of largest size. A coupling is the size of eQVzz/h, for the isotope's tabulated quadrupole moment Q (Stone, IAEA, INDC(NDS)-0833, 2021). A site's number counts its element's sites in the structure's order."], "caution": "Some of these results are doubtful; see the notes after them.", "values": {"sites": {"Ti1": {"Vzz_1e21_V_per_m2": 0.96, "asymmetry": 0.13, "isotope": "49Ti", "quadrupole_coupling_size_MHz": 5.71, "highest_NQR_line_MHz": 1.22}, "Ti2": {"Vzz_1e21_V_per_m2": -0.25, "asymmetry": 0.1, "isotope": "49Ti", "quadrupole_coupling_size_MHz": 1.52, "highest_NQR_line_MHz": 0.325}, "Ru1": {"Vzz_1e21_V_per_m2": -2.04, "asymmetry": 0.87, "isotope": "101Ru", "quadrupole_coupling_size_MHz": 22.7, "highest_NQR_line_MHz": 6.13}, "Ru2": {"Vzz_1e21_V_per_m2": -5.39, "asymmetry": 0.4, "isotope": "101Ru", "quadrupole_coupling_size_MHz": 60.0, "highest_NQR_line_MHz": 17.5}, "Ru3": {"Vzz_1e21_V_per_m2": -2.75, "asymmetry": 0.04, "isotope": "101Ru", "quadrupole_coupling_size_MHz": 30.6, "highest_NQR_line_MHz": 9.18}, "Al": {"Vzz_1e21_V_per_m2": 0.74, "asymmetry": 0.45, "Vzz_axis": "along a", "isotope": "27Al", "quadrupole_coupling_size_MHz": 2.63, "highest_NQR_line_MHz": 0.762}}}, "structure": {"cell": {"a": 3.055, "b": 4.293, "c": 8.61}, "sites": [["Ti", "1a", 0, 0, 0], ["Ti", "2r", 0, 0.5, 0.2573], ["Ru", "1f", 0.5, 0.5, 0], ["Ru", "1h", 0.5, 0.5, 0.5], ["Ru", "2s", 0.5, 0, 0.2488], ["Al", "1c", 0, 0, 0.5]], "relaxed_in": "r²SCAN", "starting_structure": "a calculated one from the Alexandria database"}, "ground_state": {"method": "r²SCAN", "program": "dft", "energy_above_hull_meV_per_atom": 15, "magnetic_order": "none"}, "notes_on_the_results": {"notes": ["By Löwdin's projections, Al's p orbital along the axis of Vzz holds 0.73 electrons, and the two across it 0.83 each on average. These counts move charge from anions to cations, so they compare only between sites with like neighbours, and to about 0.03 electron. In our tests an imbalance of under 0.2 electron followed the gradient poorly.", "At Ti1, Ti2, Ru1, Ru2 and Ru3, a coarser mesh of k-points may change the gradient by up to a quarter, or by 0.04 × 10²¹ V/m² where it is small.", "Where the asymmetry is near 1, Vzz's sign and axis say little.", "The remaining notes are on the crystal's structure and ground state.", "The crystal lies 15 meV per atom above another structure of this formula, one built by analogy with a form of Ru₄AlSi₃, in space group I4/mmm."]}, "run_times": {"this_property": ["r²SCAN single point with electric field gradients, 2 runs (8 atoms): 14 s (1,632 k-points) and 19 s (3,458 k-points) on 16 vCPUs (AMD EPYC).", "r²SCAN single point (8 atoms, 704 k-points): 26 s on 4 vCPUs (AMD EPYC).", "Together these used 11 vCPU-minutes."]}}